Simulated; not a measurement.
{"formula": "CdS", "space_group": "P6_3mc", "property": "point defect", "of": {"defect": "Co on Cd's site", "site": ["Cd", "2a", 0, 0, 0]}, "method": {"name": "HSE06 supercell at one k-point, with the atoms held where r²SCAN+rVV10 left them after a search in PBEsol, and corrected for its size", "program": "VASP 6.6.1, with our DFT code for the band gap and the permittivities, and pydefect 0.10.1 for the correction", "known_error": "Twelve levels of V to Ni in five semiconductors, none an oxide or halide, lay 0.2 eV too near the valence band on average and up to 0.75."}, "notes": ["Charges from +3 to −1 were calculated, in a supercell of 56 atoms whose images lie 11.0 Å apart. There, at one mean-value k-point, away from Γ, VASP relaxed 26 defect structures with PBEsol, and then, with r²SCAN+rVV10, the best at each charge that the defect held. A relaxation stops, often at its first step in the second functional, once it is predicted to gain under 4 meV more in the first or 8 meV in the second, and that gain is counted. One that runs out of steps may have up to 50 meV left. The size correction (after Kumagai and Oba) uses a static permittivity of 8.7 to 9.0 by axis. Of two sites it is on the one that is lowest at a charge of +1, by 0.00 eV in PBEsol. Its other charges were started only there, and on another site its levels may differ.", "VASP then ran HSE06 on four of the defect's structures and on the perfect cell, with the atoms held. Those are the states that were stable in r²SCAN or might become so, with any other spin that lay lowest in PBEsol but that neither of the two could hold, and the hybrid hasn't tested any other charge. The valence-band top is the perfect cell's highest level, moved by r²SCAN's step from its k-point to the true top, and the gap of 2.2 eV is HSE06's by our DFT code.", "Where Co has a partly filled d or f shell, its levels are less sure, since its structures and spins come from semilocal functionals, and a hybrid too can misplace such a shell.", "Only the nearest neighbours are listed, so longer bonds may be left out.", "The remaining notes are on the crystal's structure and ground state.", "A crystal with this formula and space group has been made, but this one began from another, predicted structure, and needn't have the same arrangement of atoms.", "The gap in r²SCAN+rVV10 is typically 20 to 30% too narrow, by our tests."], "structure": {"cell": {"a": 4.141, "c": 13.489}, "sites": [["Cd", "2a", 0, 0, 0], ["Cd", "2b", "1/3", "2/3", 0.2502], ["S", "2a", 0, 0, 0.188], ["S", "2b", "1/3", "2/3", 0.4382]], "relaxed_in": "r²SCAN+rVV10", "starting_structure": "a calculated one from the Alexandria database"}, "values": {"host_band_gap_eV": 2.18, "stable_charges": [0], "transition_levels": []}, "ground_state": {"method": "r²SCAN+rVV10", "program": "our DFT code", "energy_above_hull_meV_per_atom": 0, "magnetic_order": "none"}, "notes_on_the_results": {"notes": ["The defect is neutral at every Fermi level, with no level found in the gap. No positive state was found to be stable in the gap (though the crossing (+1/0) lies only 0.31 eV inside the valence band). No negative state was found to be stable in the gap.", "Counting from the valence-band top, the study from r²SCAN+rVV10's energies, in the same gap, has (+1/0) at 0.20 eV.", "At a charge of 0, with three unpaired electrons and 93% of the atoms' spin on one Co, it has 4 S at 2.31 Å, where Cd had 4 S at 2.53 Å.", "In HSE06 some of the charge is in a band at a charge of +3, so that state is left out."]}, "run_times": {"this_property": ["Our DFT code, r²SCAN single point, 2 runs (8 atoms): 5 s (72 k-points) and 13 s (243 k-points) on 4 vCPUs (AMD EPYC).", "Our DFT code, r²SCAN single point with band energies, 3 runs (8 atoms): from 8 s (72 k-points, bands at 46 k-points) to 10 s (147 k-points, bands at 4 k-points) on 4 vCPUs (AMD EPYC), summing to 27 s.", "Our DFT code, HSE06 single point (8 atoms, 72 k-points): 27 s on 16 vCPUs (AMD EPYC).", "Our DFT code, r²SCAN DFPT Γ-point phonons, permittivity and Born charges with their ground state (8 atoms, 98 k-points, 300-point k-mesh for the density and further k-points of its own for the field's response): 65 s on 16 vCPUs (AMD EPYC).", "pydefect, finite-size charge corrections, 32 runs: 1 to 4 s each on 4 vCPUs, summing to 77 s.", "Its runs, timed or not, include those on the perfect crystal, and the semilocal search for the defect's structures."]}}